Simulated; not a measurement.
{"material": "amorphous Si₄O₅N₂", "defect": "Co in place of Si", "method": "These results are calculated by density functional theory, in the hybrid HSE06 unless a key names another functional. The film is modelled by 6 periodic cells, with no surface, which were chosen from 32 for a low energy, a wide gap and few dangling bonds. First learned NEP potentials quenched them from the melt at about 4 K/ps and a chosen density, with springs against gas molecules, and the learned PET-MAD-S 1.6 annealed those. r²SCAN then aged each by keeping whichever of over 100 local disturbances lowered it, and r²SCAN+rVV10 relaxed it to zero stress. Plain r²SCAN then relaxed its atoms once more. Each site is a random Si atom of a cell. The film only relaxes about the defect, and isn't melted or annealed with it, so an impurity that was there during growth may be bonded otherwise. Our plane-wave PAW DFT code relaxed each charge at fixed volume and spin, first in r²SCAN (500 eV) from distorted starts and from the neighbouring charges' structures, and then in HSE06 (450 eV) from the best of those, at the k-point (¼, ¼, ¼), with Γ too for the band edges. Spin–orbit coupling and zero-point motion are left out. Charged cells have Kumagai and Oba's correction, and vertical levels that of Gake et al., both in our own code, with the film's dielectric constants from perturbation theory in r²SCAN, at Γ in one to three of its cells.", "known_error": "In our tests, mostly on vacancies, H and main-group guests in oxides and nitrides, a site's thermodynamic level in HSE06 moved by 0.05 eV in VASP at the same structures (root mean square), by 0.2 in a cell four times as large, and by 0.2 with 60% more starts, which moved a mean of six sites by 0.1. Most hardly moved, and a few by 1 eV or more. Those starts moved HSE06's vertical levels by 0.4 eV, and formation energies in both HSE06 and r²SCAN by 0.2, apart from two sites in Si₃N₄. Where we compared them, HSE06's gaps of such cells lay from about 1.5 eV under measured ones (SiO₂ and AlN) to about 1 over (Nb₂O₅), so whether a level near an edge is in a real film's gap isn't settled.", "check_against_measurements": "We found no measured level of an identified defect in an amorphous nitride. In HSE06, eleven vertical levels in amorphous oxides were 0.9 eV from measured absorption, photoemission and detrapping energies (root mean square), which misses our bar of 0.6, though an absorption also has the attraction that these leave out. The error in a change was 1.2 eV, against 2.1 for predicting none. HSE06's thermodynamic levels in two silicate glasses failed against redox potentials in melts: under 80% of pairs were in order, and changes were worse than predicting none. A melt compensates each charge and these cells don't, and the errors follow the defect's charge, by about 1 eV for each unit.", "warnings": ["Some of these results are doubtful; see the notes after them."], "definitions": "A level is the Fermi level at which two relaxed charges are equal in energy, whatever barrier lies between them. A vertical level keeps the atoms of its first charge, and has no attraction between electron and hole. Each method's edges are its own highest filled and lowest empty levels of the same cell with nothing added. They can be tail states, and they and the film's own traps can lie on the miscoordinated atoms that a fast quench leaves. U is the level at which a charge gains an electron less that at which it loses one. It is given only at sites where every carrier is on or beside the defect, and the spin on the Co changes in both steps with no bond between anions made or broken, so its mean needn't be the difference of the mean levels. A carrier counts as spread if under about half of it lies in a sphere of 15 atoms' volume. So small a cell can't hold a shallow, hydrogen-like state. A state with no unpaired electron is spin-restricted. Each method has its own state of each charge, which is the lowest that it found, except that one with a spread carrier has to be 0.7 eV lower to count, and one with a carrier trapped elsewhere 0.5 eV. Charges that weren't tried can be lower, as the film itself can trap further carriers. A bond is any contact within 0.45 Å of the covalent radii's sum that no third atom bridges at over 80°. Formation energies have the Fermi level at the method's own valence edge, and exchange atoms with fcc Co and Si. They leave out what the glass itself gained, where undoing the defect shows a gain. If the Co held all the change, its formal valence would be the charge plus 4. An atom's spin or share is that in its Voronoi cell.", "charges_tried": ["+1", "0", "−1", "−2"], "charges_left_out_as_too_large_for_the_cell": ["−3"], "site": "4 of 6", "place_angstrom": [3.96, 8.17, 10.79], "bonds_of_the_Si_that_was_there_in_r2scan": "O at 1.65, N at 1.74, N at 1.75, N at 1.75 Å", "the_host_cells_atoms_by_number_of_bonds_in_r2scan": {"N": {"3": 20}, "O": {"2": 50}, "Si": {"4": 40}}, "structure_before_relaxing_made_from_the_r2scan_host": {"lattice_angstrom": [[11.634, 0.081, 0.13], [0.072, 10.887, 0.218], [0.131, 0.229, 11.407]], "positions_angstrom": {"N1": [5.5, 7.4, 11.11], "N2": [5.78, 10.94, 4.86], "N3": [0.69, 7.97, 0.64], "N4": [2.12, 9.98, 9.23], "N5": [9.8, 7.62, 12.07], "N6": [10.91, 5.09, 2.33], "N7": [3.94, 0.5, 9.6], "N8": [4.57, 8.75, 9.26], "N9": [9.28, 4.69, 0.34], "N10": [4.95, 4.87, 10.03], "N11": [6.13, 4.45, 7.3], "N12": [11.59, 7.49, 3.46], "N13": [0.51, 0.34, 4.69], "N14": [11.84, 6.14, 11.01], "N15": [1.89, 5.86, 1.93], "N16": [-0.2, 3.01, 0.3], "N17": [7.74, 4.02, 9.64], "N18": [2.92, 6.78, 10.64], "N19": [6.68, 0.52, 10.71], "N20": [10.61, 3.16, 5.19], "O21": [3.92, 6.02, 3.93], "O22": [7.98, 4.08, 4.97], "O23": [8.92, 4.46, 7.3], "O24": [6.73, 4.95, 0.52], "O25": [9.63, 2.28, 8.35], "O26": [8.79, 9.92, 0.2], "O27": [10.57, 6.12, 5.68], "O28": [1.85, 9.17, 4.85], "O29": [2.54, 2.8, 7.56], "O30": [9.46, 2.97, 2.76], "O31": [3.2, 11.35, 3.69], "O32": [6.92, 0.56, 2.13], "O33": [2.06, 4.56, 9.42], "O34": [8.93, 7.74, 4.4], "O35": [6.54, 7.03, 8.44], "O36": [5.43, 2.13, 3.46], "O37": [8.08, 1.61, 4.38], "O38": [3.67, 5.8, 7.96], "O39": [4.35, 5.2, 1.32], "O40": [0.36, 2.37, 2.86], "O41": [11.3, 8.68, 9.73], "O42": [5.16, 6.63, 6.15], "O43": [5.59, 2.44, 9.02], "O44": [0.9, 9.08, 7.18], "O45": [1.57, 0.88, 11.17], "O46": [10.46, 4.46, 9.43], "O47": [3.73, 4.32, 5.83], "O48": [0.88, 5.04, 4.41], "O49": [5.04, 1.81, 0.3], "O50": [1.63, 2.74, 5.1], "O51": [3.3, 9.46, 11.58], "O52": [7.85, 8.63, 2.26], "O53": [4.09, 7.69, 2.33], "O54": [0.49, 4.34, 7.08], "O55": [3.92, 1.74, 5.64], "O56": [10.64, 1.11, 10.55], "O57": [4.25, 10.2, 7.05], "O58": [8.82, 10.91, 9.17], "O59": [4.41, 8.71, 4.84], "O60": [7.68, 6.39, 6.2], "O61": [1.29, 9.88, 2.48], "O62": [11.31, 11.01, 8.44], "O63": [7.36, 8.97, 9.81], "O64": [6.49, 8.84, 6.5], "O65": [10.79, 8.93, 5.56], "O66": [0.68, 2.49, 9.22], "O67": [7.64, 2.49, 0.63], "O68": [10.43, 9.51, 2.14], "O69": [8.31, 6.04, 2.57], "O70": [6.32, 7.25, 3.83], "Si71": [7.95, 4.17, 11.35], "Si72": [6.58, 1.28, 0.72], "Si73": [6.5, 7.27, 6.83], "Si74": [11.42, 4.7, 5.72], "Si75": [4.72, 7.48, 3.86], "Si76": [5.26, 1.36, 10.18], "Si77": [3.51, 6.12, 2.35], "Si78": [9.15, 8.89, 1.35], "Si79": [1.83, 10.48, 3.87], "Si80": [2.94, 2.93, 6.01], "Si81": [4.4, 1.12, 4.25], "Si82": [6.09, 8.05, 9.62], "Si83": [3.78, 10.1, 8.61], "Si84": [0.57, 9.61, 8.66], "Si85": [5.26, 9.67, 5.84], "Si86": [7.92, 10.36, 10.37], "Si87": [9.54, 5.86, 1.53], "Si88": [7.63, 4.78, 6.4], "Si89": [11.87, 8.76, 2.27], "Si90": [5.44, 5.73, 11.47], "Si91": [0.53, 9.64, 5.71], "Si92": [7.81, 7.39, 3.3], "Si93": [6.11, 3.98, 9.0], "Si94": [10.92, 4.71, 10.96], "Si95": [0.54, 5.82, 3.02], "Si96": [-0.7, 3.27, 1.98], "Si97": [10.08, 0.9, 9.03], "Si98": [10.47, 7.53, 4.8], "Si99": [3.39, 5.48, 9.53], "Si100": [2.67, 10.72, 10.69], "Si101": [0.36, 1.9, 10.71], "Si102": [11.21, 7.77, 11.09], "Si103": [0.3, 2.05, 4.48], "Si104": [6.72, 1.08, 3.67], "Si105": [1.36, 3.61, 8.29], "Si106": [9.04, 2.97, 4.35], "Si107": [9.17, 3.78, 8.72], "Si108": [1.47, 6.44, 0.34], "Si109": [4.63, 5.24, 6.79], "Co110": [3.96, 8.17, 10.79]}}, "gap_in_hse06_ev": 5.61, "gap_in_r2scan_ev": 4.63, "levels": [{"charges": "+1/0", "above_valence_edge_in_hse06_ev": 0.19, "below_conduction_edge_in_hse06_ev": 5.41, "above_valence_edge_in_r2scan_ev": -0.11, "notes_on_hse06": ["Here the spin changes on the atoms beside the Co, and hardly on the Co itself."]}, {"charges": "0/−1", "above_valence_edge_in_hse06_ev": 1.68, "below_conduction_edge_in_hse06_ev": 3.92, "above_valence_edge_in_r2scan_ev": 1.44}, {"charges": "−1/−2", "above_valence_edge_in_hse06_ev": 3.48, "below_conduction_edge_in_hse06_ev": 2.13, "above_valence_edge_in_r2scan_ev": 3.23}], "vertical_levels": [{"from_charge": "+1", "to_charge": "0", "above_valence_edge_in_hse06_ev": 1.14, "below_conduction_edge_in_hse06_ev": 4.46}, {"from_charge": "0", "to_charge": "−1", "above_valence_edge_in_hse06_ev": 2.75, "below_conduction_edge_in_hse06_ev": 2.86}, {"from_charge": "−1", "to_charge": "0", "above_valence_edge_in_hse06_ev": 0.89, "below_conduction_edge_in_hse06_ev": 4.72}, {"from_charge": "−1", "to_charge": "−2", "above_valence_edge_in_hse06_ev": 4.66, "below_conduction_edge_in_hse06_ev": 0.94}, {"from_charge": "−2", "to_charge": "−1", "above_valence_edge_in_hse06_ev": 2.45, "below_conduction_edge_in_hse06_ev": 3.16}], "u_by_charge_in_hse06_ev": {"−1": 1.8}, "states_in_hse06": [{"charge": "+1", "unpaired_electrons": 4, "carriers": "on or beside the defect", "lowest_of_the_charges_tried_at_fermi_levels": "below 0.19 eV", "formation_energy_in_r2scan_ev": 4.92, "correction_included_in_hse06_ev": 0.4, "bonds_of_the_added_Co": "O at 1.76, N at 1.80, N at 1.91, N at 2.01 Å", "atoms_with_most_spin": [{"atom": "Co110", "spin": 2.56}, {"atom": "N8", "spin": 0.72, "from_the_added_atom_angstrom": 2.0, "bonds": "Si at 1.72, Si at 1.74, Co at 2.01 Å"}, {"atom": "O51", "spin": 0.24, "from_the_added_atom_angstrom": 1.8, "bonds": "Si at 1.63, Co at 1.76 Å"}, {"atom": "N7", "spin": 0.21, "from_the_added_atom_angstrom": 3.5, "bonds": "Si at 1.70, Si at 1.75, Si at 1.76 Å"}], "other_minima": [{"uncorrected_energy_over_this_in_hse06_ev": 0.1, "unpaired_electrons": 4, "carriers": "some trapped elsewhere in the film"}, {"uncorrected_energy_over_this_in_hse06_ev": 0.1, "unpaired_electrons": 2, "carriers": "some trapped elsewhere in the film"}, {"uncorrected_energy_over_this_in_hse06_ev": 0.14, "unpaired_electrons": 2}, {"uncorrected_energy_over_this_in_hse06_ev": 0.86, "unpaired_electrons": 0}], "unpaired_electrons_tried_in_either_method": [0, 2, 4], "starts": {"HSE06": 9, "r²SCAN": 21}, "largest_force_ev_per_angstrom": 0.016, "relaxed_positions_of_atoms_that_moved_over_0.15_angstrom": {"N1": [5.5, 7.2, 11.06], "N8": [4.68, 8.92, 9.47], "N18": [3.01, 6.66, 10.74], "O39": [4.32, 5.02, 1.36], "O51": [3.27, 9.72, 11.73], "O53": [4.12, 7.56, 2.21], "O63": [7.43, 8.85, 10.04], "Si90": [5.37, 5.49, 11.47], "Co110": [4.01, 8.2, 11.23]}}, {"charge": "0", "unpaired_electrons": 3, "carriers": "on or beside the defect", "lowest_of_the_charges_tried_at_fermi_levels": "above 0.19 eV and below 1.68 eV", "formation_energy_in_r2scan_ev": 4.81, "bonds_of_the_added_Co": "O at 1.80, N at 1.84, N at 1.86, N at 1.91 Å", "atoms_with_most_spin": [{"atom": "Co110", "spin": 2.54}, {"atom": "O51", "spin": 0.17, "from_the_added_atom_angstrom": 1.8, "bonds": "Si at 1.62, Co at 1.80 Å"}, {"atom": "N8", "spin": 0.17, "from_the_added_atom_angstrom": 1.9, "bonds": "Si at 1.69, Si at 1.72, Co at 1.86 Å"}, {"atom": "N1", "spin": -0.14, "from_the_added_atom_angstrom": 1.8, "bonds": "Si at 1.71, Si at 1.74, Co at 1.84 Å"}], "other_minima": [{"uncorrected_energy_over_this_in_hse06_ev": 0.13, "unpaired_electrons": 5}, {"uncorrected_energy_over_this_in_hse06_ev": 0.24, "unpaired_electrons": 1}], "unpaired_electrons_tried_in_either_method": [1, 3, 5], "starts": {"HSE06": 3, "r²SCAN": 19}, "largest_force_ev_per_angstrom": 0.031, "relaxed_positions_of_atoms_that_moved_over_0.15_angstrom": {"N1": [5.58, 7.26, 11.08], "N8": [4.69, 8.83, 9.41], "N18": [2.98, 6.65, 10.72], "O51": [3.28, 9.72, 11.72], "O63": [7.46, 8.86, 9.93], "Si90": [5.39, 5.58, 11.47], "Co110": [4.01, 8.22, 11.03]}}, {"charge": "−1", "unpaired_electrons": 2, "carriers": "on or beside the defect", "lowest_of_the_charges_tried_at_fermi_levels": "above 1.68 eV and below 3.48 eV", "formation_energy_in_r2scan_ev": 6.26, "correction_included_in_hse06_ev": 0.29, "bonds_of_the_added_Co": "O at 1.85, N at 1.87, N at 1.94, N at 2.08 Å", "atoms_with_most_spin": [{"atom": "Co110", "spin": 1.99}], "other_minima": [{"uncorrected_energy_over_this_in_hse06_ev": 0.05, "unpaired_electrons": 4}, {"uncorrected_energy_over_this_in_hse06_ev": 0.7, "unpaired_electrons": 0}], "unpaired_electrons_tried_in_either_method": [0, 2, 4], "starts": {"HSE06": 3, "r²SCAN": 19}, "largest_force_ev_per_angstrom": 0.021, "relaxed_positions_of_atoms_that_moved_over_0.15_angstrom": {"N1": [5.71, 7.22, 11.13], "N8": [4.75, 8.83, 9.46], "N18": [3.02, 6.63, 10.76], "O24": [6.66, 4.67, 0.61], "O43": [5.74, 2.36, 8.98], "O51": [3.27, 9.79, 11.8], "O63": [7.52, 8.83, 9.87], "O67": [7.81, 2.34, 0.51], "Si90": [5.44, 5.57, 11.48], "Co110": [4.19, 8.29, 11.24]}}, {"charge": "−2", "unpaired_electrons": 3, "carriers": "on or beside the defect", "lowest_of_the_charges_tried_at_fermi_levels": "above 3.48 eV", "formation_energy_in_r2scan_ev": 9.49, "correction_included_in_hse06_ev": 1.28, "bonds_of_the_added_Co": "O at 1.94, N at 2.07, N at 2.10, N at 2.10 Å", "atoms_with_most_spin": [{"atom": "Co110", "spin": 2.69}], "other_minima": [{"uncorrected_energy_over_this_in_hse06_ev": 0.7, "unpaired_electrons": 1}], "unpaired_electrons_tried_in_either_method": [1, 3], "starts": {"HSE06": 2, "r²SCAN": 15}, "largest_force_ev_per_angstrom": 0.016, "relaxed_positions_of_atoms_that_moved_over_0.15_angstrom": {"N1": [5.86, 7.18, 11.16], "N8": [4.79, 8.81, 9.33], "N18": [2.98, 6.62, 10.73], "N19": [6.69, 0.37, 10.69], "O24": [6.62, 4.52, 0.67], "O43": [5.76, 2.36, 8.98], "O45": [1.57, 1.06, 11.09], "O49": [5.2, 1.81, 0.24], "O51": [3.3, 9.93, 11.91], "O63": [7.53, 8.82, 9.81], "O66": [0.55, 2.57, 9.18], "O67": [7.88, 2.28, 0.47], "Si72": [6.69, 1.18, 0.65], "Si83": [3.89, 10.03, 8.71], "Co110": [4.13, 8.31, 11.26]}}], "notes_on_the_results": {"warnings": ["HSE06 often shares a hole between two O in silica, as at five of our six sites of Al there, where spin resonance finds it on one."]}}